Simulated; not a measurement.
{"formula": "NbO(AsO4)", "space_group": "P4/n", "property": "point defect", "of": {"defect": "Ni on Nb's site"}, "method": {"name": "r²SCAN supercell at one k-point, searched from several starting structures in PBEsol, relaxed in VASP, given its energies by single points in our DFT code, corrected for its size, and set against HSE06's band edges", "program": "VASP 6.6.1 for the supercells' structures, with our DFT code for their energies, our DFT code for the band edges and the permittivity, and pydefect 0.10.1 for the correction", "known_error": "Twenty-nine levels of Ti to Cu, nearly all in tetrahedral semiconductors, were 0.2 eV from measured ones on average, but both in gaps of over 3.5 eV were 0.8 too high; formation energies were 0.5 eV off for Schottky and Frenkel pairs, nearly all in halides, and a like calculation of neutral oxygen vacancies was 0.8 eV off. All those tests but the oxygen vacancies' had VASP's energies for the supercells, and not our DFT code's. The cells weren't relaxed again in our DFT code, which would usually change the energies only slightly. A capture's relaxation and emission peak are more sensitive to that."}, "notes": ["Charges from +3 to −3 were calculated, in a supercell of 84 atoms whose images lie 10.1 Å apart. There, at one mean-value k-point, away from Γ, VASP relaxed 37 defect structures with PBEsol, and then, with r²SCAN, the best at each charge that the defect held. A relaxation stops, often at its first step in the second functional, once it is predicted to gain under 4 meV more in the first or 8 meV in the second, and that gain is counted. One that runs out of steps may have up to 50 meV left. The size correction (after Kumagai and Oba) uses a static permittivity of 7.8 to 16.2 by axis.", "Only the nearest neighbours are listed, so longer bonds may be left out. In such a compound of Nb, HSE06's gap may be too wide as well as too narrow, and the levels' depths err with it. The edges' error also passes into the formation energies of charged states, and of those with a shallow or localised carrier.", "The remaining notes are on the crystal's structure and ground state.", "In a wide-gap oxide of Ti, V, Nb, Ta, Mo or W, the gap in r²SCAN is typically 0 to 15% below the measured edge of absorption, by our tests."], "caution": "Some of these results are doubtful; see the notes after them.", "values": {"host_band_gap_eV": 4.83, "stable_charges": [2, 1, 0, -1, -3], "further_charges_may_be_stable": true, "transition_levels": [{"charges": "+2/+1", "above_valence_band_eV": 1.08, "below_conduction_band_eV": 3.75}, {"charges": "+1/0", "above_valence_band_eV": 1.4, "below_conduction_band_eV": 3.43}, {"charges": "0/-1", "above_valence_band_eV": 1.98, "below_conduction_band_eV": 2.85}, {"charges": "-1/-3", "above_valence_band_eV": null, "below_conduction_band_eV": null}], "formation_energy_with_fermi_level_at_valence_band_top_eV": {"+2": 1.97, "+1": 3.06, "0": 4.46, "-1": 6.44, "-2": 9.1, "-3": null}, "formation_energy_with_fermi_level_in_mid_gap_eV": 4.02, "growth_for_these_energies": {"favours_the_defect": "most", "chemical_potentials_from_elements_at_0_K_eV": {"Ni": -1.57, "Nb": -7.48}, "in_equilibrium_with": ["O₂ gas at 1000 K and 1 bar", "solid NiAs₂O₆ from the Materials Project", "solid Ni₃(AsO₄)₂ from the Materials Project"]}, "unpaired_electrons": {"+2": 1, "+1": 2, "0": 1, "-1": 4, "-3": 2}}, "structure": {"origin_choice": 2, "cell": {"a": 6.569, "c": 4.083}, "sites": [["Nb", "2c", 0.25, 0.25, 0.2932], ["As", "2a", 0.25, 0.75, 0], ["O", "2c", 0.25, 0.25, 0.7257], ["O", "8g", 0.0464, 0.6974, 0.7675]], "relaxed_in": "r²SCAN", "starting_structure": "a calculated one, made by putting other elements into a structure from the Materials Project or the Crystallography Open Database and relaxing it with the learned potential PET-OMat"}, "ground_state": {"method": "r²SCAN", "program": "our DFT code", "energy_above_hull_meV_per_atom": 0, "magnetic_order": "none"}, "notes_on_the_results": {"notes": ["Aligned by the mean electrostatic potential, HSE06's valence-band top lies 0.76 eV below r²SCAN's, and its conduction-band bottom 0.46 eV above r²SCAN's, whose gap is 3.61 eV with the supercell's settings. Unless it is said below, a deep level stays put while those edges move, so its depth changes by that edge's shift.", "The formation energies and levels are from single points in our DFT code with r²SCAN, at the same k-point, on the structures that VASP relaxed: the perfect cell's and the defect's at charges of +3, +2, +1, 0, −1, −2 and −3. The elements' energies are our DFT code's too, as the chemical potentials are. The structures, the spins, the orbitals that decide which states count and the relaxation that follows a capture are VASP's. So are r²SCAN's own gap and band edges above, and the energy by which the perfect crystal traps a carrier, which therefore compares only roughly with the energies here.", "A charge between −1 and −3 may be stable too.", "At a charge of −3, with two unpaired electrons and 86% of the atoms' spin on one Ni, it has 6 O at 1.99 to 2.18 Å, where Nb had 6 O at 1.77 to 2.32 Å. At a charge of −1, with four unpaired electrons and 83% of the atoms' spin on one Ni and one O, it has 5 O at 1.73 to 1.99 Å, where Nb had 5 O at 1.77 to 1.99 Å. At a charge of 0, with one unpaired electron and 85% of the atoms' spin on one O, it has 6 O at 1.80 to 1.91 Å, where Nb had 5 O at 1.77 to 1.99 Å, and lies 0.4 Å off the site. At a charge of +1, with two unpaired electrons and 57% of the atoms' spin on one Ni, it has 5 O at 1.76 to 1.93 Å, where Nb had 5 O at 1.77 to 1.99 Å (of which 1 O is now 2.65 Å away), and lies 0.5 Å off the site, and one O atom has moved 2.1 Å off its site, and two O have formed a bond of 1.36 Å. At a charge of +2, with one unpaired electron and 74% of the atoms' spin on two O, it has 6 O at 1.76 to 2.10 Å, where Nb had 5 O at 1.77 to 1.99 Å, and lies 0.6 Å off the site, and one O atom has moved 1.5 Å off its site, and two O have formed a bond of 1.28 Å.", "At a charge of −1 at least one starting structure didn't settle, or rearranged the whole cell, and is left out. Where Ni has a partly filled d or f shell, its levels are less sure, since r²SCAN misplaces such a shell.", "With the Fermi level at the valence-band top, the formation energy is 3.63 eV at a charge of +3. By these runs that charge is never stable, and in a larger cell the defect may not keep it.", "O₂ is taken as no richer than at 1000 K and 1 bar, and all else is at 0 K. With the Fermi level near enough to the conduction-band bottom its energy may be below zero, and if so it would form until it had pushed the Fermi level back.", "At one or more charges, the potentials at the distant atoms, on which the correction for the supercell's size is aligned, disagree among themselves. So that correction is unusually uncertain there, and the values that it's likeliest to spoil aren't given."]}, "run_times": {"this_property": ["Our DFT code, r²SCAN single point, 9 runs: from 6 s (14 atoms, 48 k-points) to 2.9 min (84 atoms, 1 k-point, spin-polarised) on 4 vCPUs, summing to 13 min.", "Our DFT code, HSE06 single point with band energies (14 atoms, 45 k-points, bands at 2 k-points): 24 s on 16 vCPUs (Intel Xeon).", "Our DFT code, r²SCAN single point with band energies (14 atoms, 128 k-points, bands at 4 k-points): 11 s on 4 vCPUs (Intel Xeon).", "Our DFT code, r²SCAN DFPT Γ-point phonons, permittivity and Born charges with their ground state (14 atoms, 48 k-points, further k-points of its own for the field's response): 87 s on 4 vCPUs (AMD EPYC).", "pydefect, finite-size charge corrections, 43 runs: 2 to 4 s each on 4 vCPUs, summing to 1.8 min.", "Its runs, timed or not, include those on the perfect crystal, and any on an element, but not those behind its hull of competing phases."]}}